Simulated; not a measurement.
{"formula": "Rb3Pa2UAs6", "space_group": "C2/m", "property": "effective masses", "method": {"name": "r²SCAN+rVV10 without spin–orbit coupling or phonons, as the bare bands' conductivity masses, averaged over each edge's carriers at 300 K", "program": "The DFT code and BoltzTraP2 26.3.1"}, "notes": ["A carrier's mass is the harmonic mean over directions.", "The distance to the next band is the least at one k-point, among the states within 0.1 eV of the edge.", "A density-of-states mass is that of one band with both spins which would hold as many carriers.", "The moments are held in their order, which a real crystal may have lost at 300 K. Another order, even of nearly the same energy, can halve or double a heavy mass.", "Values are capped at 50 mₑ. A heavier mass is only rough, and the interpolation's noise can make it far too light.", "In reality an actinide's 5f bands are much changed by spin–orbit coupling and by correlation, which are left out, so the figures for any edge that is made of them are only a rough guide.", "Coordinates of k are in the reciprocal axes of the conventional cell.", "The remaining notes are on the crystal's structure and ground state.", "Few compounds of Pa have been made, so a missing competing phase is likelier than usual.", "A partly filled 5f shell has several states in r²SCAN, and a calculation can end in one that is up to 0.1 eV per atom above the lowest, with another gap and another ranking of the magnetic orders.", "The ground state's moments on uranium are the spins alone, without the orbital moments that spin–orbit coupling brings. The real moments on uranium, and their order, may be quite different, or they may vanish.", "r²SCAN+rVV10 can choose the wrong magnetic order, or give one to a crystal that really has none."], "caution": "Some of these results are doubtful; see the notes after them.", "values": {"electron_mass_mₑ": 16, "electron_masses_by_direction_mₑ": {"along a": 11, "along b": 11, "normal to the ab plane": "over 50"}, "electron_density_of_states_mass_mₑ": 12, "effective_density_of_conduction_states_at_300_K_per_cm3": 1e+21, "conduction_bottom_at": "zone-boundary point k = (0, 1, 0.5)", "distance_to_the_next_conduction_band_of_its_spin_eV": 0.0, "distance_to_the_conduction_bottom_of_the_other_spin_eV": 0.42, "hole_mass_mₑ": 2.1, "hole_masses_by_direction_mₑ": {"along b": 1.5, "along a": 1.5, "normal to the ab plane": 17}, "hole_density_of_states_mass_mₑ": 4.3, "effective_density_of_valence_states_at_300_K_per_cm3": 2.2e+20, "valence_top_at": "near k = (0.09, 1, 0.29)", "distance_to_the_next_valence_band_of_its_spin_eV": 0.12, "distance_to_the_valence_top_of_the_other_spin_eV": 0.09}, "structure": {"cell": {"a": 7.387, "b": 12.795, "c": 8.244, "beta": 107.38}, "sites": [["Rb", "2a", 0, 0, 0], ["Rb", "4g", 0, 0.3332, 0], ["Pa", "4h", 0, 0.1667, 0.5], ["U", "2d", 0, 0.5, 0.5], ["As", "4i", 0.2285, 0, 0.6809], ["As", "8j", 0.2262, 0.3341, 0.6809]], "relaxed_in": "r²SCAN+rVV10", "starting_structure": "a calculated one from the Alexandria database"}, "ground_state": {"method": "r²SCAN+rVV10", "program": "dft", "energy_above_hull_meV_per_atom": 17, "magnetic_order": "ferromagnetic", "kind_of_order_is_decided_in_this_method": false}, "notes_on_the_results": {"notes": ["Electrons, whose edge lies at the zone-boundary point k = (0, 1, 0.5): 10.6 mₑ along a, 10.8 along b and 600 normal to the ab plane, with a harmonic mean of 15.9. Their density-of-states mass, that of one band with both spins which would hold as many carriers as all their valleys do, is 11.7 mₑ. At the edge's own wavevector, the next band of its spin lies 0.11 eV higher. Among the states within 0.1 eV of the edge, that vertical distance falls to zero. The other spin's edge lies about 0.42 eV higher.", "HSE06 puts the conduction bottom at zone-boundary point k = (0, 0, 0.5), so the electrons' masses may differ from these.", "The remaining notes are on the crystal's structure and ground state.", "The magnetic order is undecided, since the lowest states are too close to rank with confidence. The spins lie 7.4 Å or more apart and hardly couple, so they would be paramagnetic at all but the lowest temperatures.", "At its size, the gap in r²SCAN+rVV10 is typically 20 to 40% too narrow, by our tests, and can be under half the real one."], "on_the_method": {"known_error": "We have no test on magnets or on bands as narrow as its electrons', whose masses depend strongly on the functional, and whose real carriers often hop as small polarons."}}, "run_times": {"this_property": ["r²SCAN+rVV10 single point with band energies, 7 runs (12 atoms, 108 k-points, spin-polarised): from 24 s (bands at 1 k-point) to 99 s (bands at 320 k-points) on 16 vCPUs (Intel Xeon), summing to 6.4 min.", "BoltzTraP2, band interpolation and Boltzmann transport (12 atoms, 18 bands, 583 irreducible k-points): 35 s on 4 vCPUs (AMD EPYC).", "Together these used 1.7 vCPU-hours."]}}